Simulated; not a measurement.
{"formula": "Ba4Nb2O9", "space_group": "P6_3/m", "property": "point defect", "of": {"defect": "Cl on O's site", "site": ["O", "12i", 0.1101, 0.3553, 0.6088]}, "method": {"name": "HSE06 supercell at one k-point, with the atoms held where r²SCAN left them after a search in PBEsol, and corrected for its size", "program": "VASP 6.6.1, with our DFT code for the band gap and the permittivities, and pydefect 0.10.1 for the correction", "known_error": "Twenty donors' levels were 0.13 eV from measured ones on average, but the eight deeper than 0.1 eV were 0.3 off and the worst 1.2."}, "notes": ["Charges from +1 to −1 were calculated, in a supercell of 90 atoms whose images lie 10.5 Å apart. There, at one mean-value k-point, away from Γ, VASP relaxed nine defect structures with PBEsol, and then, with r²SCAN, the best at each charge that the defect held. A relaxation stops, often at its first step in the second functional, once it is predicted to gain under 4 meV more in the first or 8 meV in the second, and that gain is counted. One that runs out of steps may have up to 50 meV left. The size correction (after Kumagai and Oba) uses a static permittivity of 13 to 21 by axis. Of two sites it is on the one that is lowest at a charge of +1, by 0.46 eV in PBEsol. Its other charges were started only there, and on another site its levels may differ.", "Only the nearest neighbours are listed, so longer bonds may be left out.", "In such a compound of Nb, HSE06's gap may be too wide as well as too narrow, and the levels' depths err with it.", "The remaining notes are on the crystal's structure and ground state.", "In a wide-gap oxide of Ti, V, Nb, Ta, Mo or W, the gap in r²SCAN is typically 0 to 15% below the measured edge of absorption, by our tests."], "values": {"host_band_gap_eV": 5.16, "stable_charges": [1, 0, -1], "transition_levels": [{"charges": "+1/0", "above_valence_band_eV": 3.73, "below_conduction_band_eV": 1.43}, {"charges": "0/-1", "above_valence_band_eV": 4.16, "below_conduction_band_eV": 1.0}]}, "structure": {"cell": {"a": 6.089, "c": 16.547}, "sites": [["Ba", "2a", 0, 0, 0.25], ["Ba", "2b", 0, 0, 0], ["Ba", "4f", "1/3", "2/3", 0.1351], ["Nb", "4f", "1/3", "2/3", 0.6591], ["O", "6h", 0.4733, 0.0431, 0.25], ["O", "12i", 0.1101, 0.3553, 0.6088]], "relaxed_in": "r²SCAN", "starting_structure": "a calculated one from the Materials Project"}, "ground_state": {"method": "r²SCAN", "program": "our DFT code", "energy_above_hull_meV_per_atom": 0, "magnetic_order": "none"}, "notes_on_the_results": {"notes": ["VASP then ran HSE06 on three of the defect's structures and on the perfect cell, with the atoms held. Those are the states that were stable in r²SCAN or might become so, and the hybrid hasn't tested any other charge. The valence-band top is the perfect cell's highest level, moved by r²SCAN's step from its k-point to the true top, and the gap of 5.2 eV is HSE06's by our DFT code.", "As the Fermi level rises through the gap, the defect's charge goes from +1 to 0, then −1. (+1/0) lies 3.73 eV above the valence-band top and 1.43 eV below the conduction-band bottom. (0/−1) lies 4.16 eV above the valence-band top and 1.00 eV below the conduction-band bottom.", "Counting from the valence-band top, the study from r²SCAN's energies, in the same gap, has (+1/0) at 3.72 eV; (0/−1) at 4.14 eV.", "At a charge of +1, it has 1 Nb at 2.63 Å, 4 Ba at 2.97 to 3.65 Å and 2 O at 2.97 to 3.04 Å, where O had 1 Nb at 1.89 Å, 2 Ba at 2.63 to 2.67 Å and 2 O at 2.93 Å, and lies 1.3 Å off the site. At a charge of 0, with one unpaired electron and 64% of the atoms' spin on one Nb, it has 1 Nb at 2.65 Å, 2 O at 2.97 to 3.07 Å and 4 Ba at 2.98 to 3.54 Å, where O had 1 Nb at 1.89 Å, 2 Ba at 2.63 to 2.67 Å and 2 O at 2.93 Å, and lies 1.4 Å off the site. At a charge of −1, it has 1 Nb at 2.66 Å, 2 O at 2.95 to 3.09 Å and 4 Ba at 2.98 to 3.54 Å, where O had 1 Nb at 1.89 Å, 2 Ba at 2.63 to 2.67 Å and 2 O at 2.93 Å, and lies 1.4 Å off the site."]}, "run_times": {"this_property": ["Our DFT code, r²SCAN single point (30 atoms, 32 k-points): 15 s on 4 vCPUs (AMD EPYC).", "Our DFT code, HSE06 single point with band energies (30 atoms, 18 k-points, bands at 1 k-point): 1.8 min on 16 vCPUs (AMD EPYC).", "Our DFT code, r²SCAN single point with band energies (30 atoms, 50 k-points, bands at 4 k-points): 17 s on 4 vCPUs (AMD EPYC).", "Our DFT code, r²SCAN DFPT Γ-point phonons, permittivity and Born charges with their ground state (30 atoms, 32 k-points, further k-points of its own for the field's response): 1.8 min on 16 vCPUs (AMD EPYC).", "pydefect, finite-size charge corrections, 10 runs: 2 to 4 s each on 4 vCPUs, summing to 30 s.", "Its runs, timed or not, include those on the perfect crystal, and the semilocal search for the defect's structures."]}}